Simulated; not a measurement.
{"formula": "MgZrFe4", "space_group": "F-43m", "property": "relaxed structure and formation energy", "method": {"name": "r²SCAN", "program": "dft", "known_error": "On magnetic metals in our tests, it missed measured formation enthalpies by 0.08 eV per atom and volumes by 2% on average. Its competing phases and elements may have used any of our builds. Put on one zero, their energies agreed within 0.13 meV per atom in nine of ten, but about one magnetic run in fifty ended in another state."}, "notes": ["A learned potential took the relaxation's first steps, and DFT finished it. No distortion of lower symmetry was looked for, except any that an order of spins or orbitals brings, so the crystal may be unstable against one.", "The hull is built from a list of measured and predicted phases of these elements, in the same method. Most of those were relaxed by a learned potential and then loosely by DFT, which in a few left the potential's cell as it was.", "In our tests the cohesive energies of 22 transition metals missed by 0.4 eV per atom on average, and a compound carries its elements' errors in proportion.", "The states at the Fermi level are averaged over about 0.1 eV.", "The formation energy is relative to hcp Mg, ω-Zr (lower in r²SCAN than its usual form) and ferromagnetic bcc Fe.", "Our list of phases has no other structure of this formula, so none was compared.", "r²SCAN puts the magnetic metals Cr, Fe and Co too low in energy beside many of their compounds, so one that has been made can seem unstable, most of all where that element is among its competing phases. In our tests, the formation energies of CoSb, Co₂P, Zr₂Co, HfCo₂, FeGe, FeSi and Cr₃Si lay about 0.1 to 0.2 eV per atom above measured ones, but those of Pt's alloys with Cr or Fe (CrPt₃, FePt, FePt₃ and Fe₃Pt) lay about as far below.", "r²SCAN can give a metal moments that are too large, or that the real one lacks, and can choose the wrong order."], "values": {"formation_energy_eV_per_atom": -0.037, "energy_above_hull_meV_per_atom": 71, "cohesive_energy_eV_per_atom": 4.38, "band_gap_eV": 0.0, "states_at_fermi_level_per_eV_per_atom": 1.1, "unenhanced_sommerfeld_coefficient_mJ_per_K2_per_mol_of_atoms": 2.6, "density_g_per_cm3": 6.49, "volume_Å3_per_atom": 14.45, "magnetic_order": "ferrimagnetic", "kind_of_order_is_decided_in_this_method": true, "net_moment_μB_per_formula_unit": 7.97, "dimensions_of_bonding": 3, "is_polar": false, "nearest_neighbours_Å": {"Fe–Fe": 2.47, "Mg–Fe": 2.91, "Zr–Fe": 2.91}, "neighbours": {"Mg": "12 Fe at 2.91 Å and 4 Zr at 3.04 Å", "Zr": "12 Fe at 2.91 Å and 4 Mg at 3.04 Å", "Fe": "6 Fe (3 at 2.47 and 3 at 2.50 Å), 3 Zr at 2.91 Å and 3 Mg at 2.91 Å [icosahedron]"}, "lowest_mixture_of_other_formulas": [{"formula": "ZrFe5", "space_group": "F-43m", "share_of_atoms": 0.667, "formation_energy_eV_per_atom": -0.113, "structure_is_by_analogy": true}, {"formula": "ZrFe2", "space_group": "Fd-3m", "share_of_atoms": 0.167, "formation_energy_eV_per_atom": -0.199, "structure_is_from": "the Materials Project"}, {"formula": "Mg", "share_of_atoms": 0.167}], "energy_above_that_mixture_meV_per_atom": 71}, "structure": {"cell": {"a": 7.026}, "sites": [["Mg", "4a", 0, 0, 0], ["Zr", "4c", 0.25, 0.25, 0.25], ["Fe", "16e", 0.6241, 0.6241, 0.6241]], "relaxed_in": "r²SCAN", "before_relaxation": {"source": "a calculated one from the Open Quantum Materials Database", "space_group": "F-43m", "cell": {"a": 6.891}, "sites": [["Mg", "4a", 0, 0, 0], ["Zr", "4c", 0.25, 0.25, 0.25], ["Fe", "16e", 0.6259, 0.6259, 0.6259]]}}, "notes_on_the_results": {"notes": ["The relaxed crystal is itself among the listed phases, one from OQMD."]}, "run_times": {"relaxation_and_ground_state": ["The learned potential PET-OMat, first guess at the structure, which DFT may not use (6 atoms): 7 s on 4 vCPUs (AMD EPYC).", "r²SCAN single point, 2 runs (6 atoms, spin-polarised): 11 s (5×5×5 k-mesh) and 27 s (8×8×8 k-mesh, light settings) on 4 vCPUs.", "r²SCAN relaxation (6 atoms, 8×8×8 k-mesh, spin-polarised, 6 steps): 24 s on 4 vCPUs (Intel Xeon).", "r²SCAN relaxation, 3 runs (spin-polarised): from 17 s (12 atoms, 256 k-points, 6 steps) to 22 s (6 atoms, 432 k-points, 8 steps) on 16 vCPUs (AMD EPYC), summing to 59 s.", "r²SCAN single point, 8 runs: from 8 s (6 atoms, 8×8×8 k-mesh, light settings) to 42 s (12 atoms, 256 k-points, spin-polarised, light settings) on 4 vCPUs (Intel Xeon), summing to 3.2 min.", "r²SCAN single point, 2 runs (12 atoms, spin-polarised): 12 s (256 k-points, light settings) and 13 s (500 k-points) on 16 vCPUs (AMD EPYC).", "r²SCAN single point with band energies (6 atoms, 1,024 k-points, bands at 96 k-points, spin-polarised): 21 s on 4 vCPUs (AMD EPYC).", "Together these used 41 vCPU-minutes."]}}